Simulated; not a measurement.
{"formula": "CoNiB", "space_group": "Fdd2", "property": "electric field gradients and quadrupole couplings", "method": {"name": "r²SCAN", "program": "our DFT code", "known_error": "In our tests on 74 crystals, none a known magnet or with a U, 83 quadrupole couplings lay typically 10% from the measured ones, but small ones can be far off, and in four salts with nearly degenerate d orbitals Fe's Mössbauer splittings were mostly 1.6 to 3 times too large."}, "notes": ["The gradients are for atoms at rest. Vzz is the tensor's principal value of largest size. A coupling is the size of eQVzz/h, for the isotope's tabulated quadrupole moment Q (Stone, IAEA, INDC(NDS)-0833, 2021).", "The gradient at Ni is less sure than the known error says. In our repeats of gradients over 0.3 × 10²¹ V/m² that passed our other checks, our DFT code's and VASP's sizes differed by over a quarter at 17 of 48 sites of Ni and 12 of 44 of Ir, against 4% of all others.", "The gradients are those of the magnetic state, whose order, uneven filling of the orbitals or slight distortion can give a site a gradient or an asymmetry that the structure's symmetry forbids. Where it makes a site's atoms differ, the largest is given. An NQR line leaves out the hyperfine field of that order, which would split it.", "The remaining notes are on the crystal's structure and ground state.", "r²SCAN puts the magnetic metals Cr, Fe and Co too low in energy beside many of their compounds, so one that has been made can seem unstable, most of all where that element is among its competing phases."], "caution": "Some of these results are doubtful; see the notes after them.", "structure": {"cell": {"a": 7.856, "b": 9.261, "c": 6.068}, "sites": [["Co", "16b", 0.0235, 0.1296, 0], ["Ni", "16b", 0.0733, 0.119, 0.5759], ["B", "16b", 0.0502, 0.2281, 0.2786]], "relaxed_in": "r²SCAN", "starting_structure": "a calculated one from the Alexandria database"}, "values": {"sites": {"Co": {"Vzz_1e21_V_per_m2": 2.83, "asymmetry": 0.75, "isotope": "59Co", "quadrupole_coupling_size_MHz": 28.8, "highest_NQR_line_MHz": 5.79}, "Ni": {"Vzz_1e21_V_per_m2": -1.06, "asymmetry": 0.93, "isotope": "61Ni", "quadrupole_coupling_size_MHz": 4.16, "highest_NQR_line_MHz": 2.36}, "B": {"Vzz_1e21_V_per_m2": 0.42, "asymmetry": 0.95, "Vzz_axis": "towards a neighbouring Ni", "isotope": "11B", "quadrupole_coupling_size_MHz": 0.413, "highest_NQR_line_MHz": 0.236}}}, "ground_state": {"method": "r²SCAN", "program": "our DFT code", "energy_above_hull_meV_per_atom": 119, "magnetic_order": "ferromagnetic"}, "notes_on_the_results": {"notes": ["By Löwdin's projections, B's p orbital along the axis of Vzz holds 0.93 electrons, and the two across it 0.94 each on average. These counts move charge from anions to cations, so they compare only between sites with like neighbours, and to about 0.03 electron. In our tests an imbalance of under 0.2 electron followed the gradient poorly.", "At Co and Ni, a coarser mesh of k-points may change the gradient by up to a quarter, or by 0.04 × 10²¹ V/m² where it is small.", "Where the asymmetry is near 1, Vzz's sign and axis say little.", "The remaining notes are on the crystal's structure and ground state.", "Another structure of this formula, one from Alexandria in space group Fmmm, lies 99 meV per atom below the crystal.", "DFT often gives a metal weak moments that the real one lacks, so this one's may not be real."]}, "run_times": {"this_property": ["Our DFT code, r²SCAN single point with electric field gradients, 2 runs (12 atoms, spin-polarised): 34 s (768 k-points) and 3.5 min (13×13×13 k-mesh) on 16 vCPUs.", "Our DFT code, r²SCAN single point (12 atoms, 768 k-points, spin-polarised): 2.1 min on 16 vCPUs (Intel Xeon).", "Together these used 1.7 vCPU-hours."]}}